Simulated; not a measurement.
{"formula": "Li2TeBr6", "space_group": "P-31m", "property": "spin–orbit splittings at the band edges", "method": {"name": "r²SCAN with spin–orbit coupling", "program": "dft", "known_error": "In our tests on 11 semiconductors with no atom heavier than tellurium, r²SCAN's split-off energies were typically 5% under the measured ones (in Carrier and Wei, arXiv:cond-mat/0403409), while its gaps are usually too narrow, and its spin splittings have had only one test against measurement (Sakano et al., arXiv:1205.3005)."}, "notes": ["The bands, and so the gap, were made self-consistent with spin–orbit coupling, with no atom moved.", "The crystal has an inversion, which with time reversal keeps every level twofold, so no band's spins are split.", "The remaining notes are on the crystal's structure and ground state.", "The gap of a halide in r²SCAN+rVV10 is typically 25 to 35% too narrow, by our tests.", "With spin–orbit coupling a gap in r²SCAN+rVV10 is usually too narrow, so it needn't be nearer the real one than the gap without."], "structure": {"cell": {"a": 6.723, "c": 6.286}, "sites": [["Li", "2c", "1/3", "2/3", 0], ["Te", "1a", 0, 0, 0], ["Br", "6k", 0.3336, 0, 0.2458]], "relaxed_in": "r²SCAN+rVV10", "starting_structure": "a calculated one, made by putting other elements into a structure from the Materials Project or the Crystallography Open Database and relaxing it with the learned potential PET-OMat"}, "values": {"r²SCAN_gap_without_the_coupling_eV": 2.5, "r²SCAN_gap_with_the_coupling_eV": 2.13, "valence_top_at": "A", "conduction_bottom_at": "A", "valence_spin_splitting_meV": 0, "valence_spin_splitting_coefficient_α_eV_Å": 0, "conduction_split_off_energy_eV": 0.56, "conduction_spin_splitting_meV": 0, "conduction_spin_splitting_coefficient_α_eV_Å": 0}, "ground_state": {"method": "r²SCAN+rVV10", "program": "dft", "energy_above_hull_meV_per_atom": 0, "magnetic_order": "none"}, "notes_on_the_results": {"notes": ["Without the coupling, the conduction edge at A has three levels within 77 meV. With it, the second pair of levels there lies 516 meV higher than the first, and the third 603 meV higher. That fits one threefold level which the crystal field has split, with a split-off energy of 556 meV, though the levels' orbitals weren't examined.", "Without the coupling, the valence edge isn't a threefold level that lies clear of the other bands, so it gets no split-off energy."]}, "run_times": {"this_property": ["r²SCAN single point, 2 runs (9 atoms): 6 s (4×4×4 k-mesh) and 10 s (192 k-points) on 4 vCPUs (Intel Xeon).", "r²SCAN single point with band energies, 2 runs (9 atoms, 4×4×4 k-mesh): 7 s (bands at 29 k-points) and 8 s (bands at 48 k-points) on 4 vCPUs (Intel Xeon).", "r²SCAN+SOC single point with band energies (9 atoms, 4×4×4 k-mesh, with a search for the band edges over many further k-points): 4 s on 16 vCPUs (AMD EPYC).", "Together these used 3.1 vCPU-minutes."]}}